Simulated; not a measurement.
{"material": "amorphous SiO₂/largely crystalline HfO₂ with an oxide layer of 75% W and 25% Ce", "family": "dipole layers between amorphous silica and largely crystalline hafnia", "design": {"dopant": "W", "codopant": "Ce", "share": 25}, "added_cations_1e14_per_cm2": {"Ce": 1.81, "W": 5.44}, "method": "Learned potentials made this structure. NEP89 quenched the two films, and PET-MAD relaxed them, and then, with every mass set to 25 u, melted the middle of the stack at 5000 K, held it at 3200 K for 4.5 ps, cooled it to 1400 K in 9 ps and then to 100 K, and relaxed it. r²SCAN at 500 eV (PAW, Γ point, dipole correction) then relaxed it for up to 12 steps, towards 0.12 eV/Å. Atoms tagged 0 stayed where the potentials put them, and those tagged 2 moved as one body. The undoped stacks' and crystalline oxides' values were calculated beforehand in the DFT code, with the same PAW files. A threshold shift is the vacuum step of a blank, which is the same stack with a layer of HfO₂, less this stack's.", "check_against_measurements": "This method missed its check: for six elements, differences between mean shifts were 0.32 V off, where 0.25 was allowed and predicting no change gives 0.44. That supports a large change's direction, and not its size. The other quantities are unchecked. No measured shift was compared for Ce. No measured shift was compared for W.", "limits": "There is no silicon channel, gate metal or fixed charge, and the layer was put at the interface by hand. The potentials have no explicit long-range electrostatics. PET-MAD's energies favour large dipoles more than r²SCAN's do, so it probably exaggerates differences between layers. The slab's free faces can set its gap. The melt's height is fixed by an assumed volume for each oxide, which the added thickness mostly repeats.", "note": "This is one small glass. Its step scatters from glass to glass by 0.6 to 1.2 V, depending on the layer, so only the mean of many is a prediction. A state's shares are as the DFT code divides it among the atoms, and another division would give other shares.", "zero_of_the_shifts": "The blank only adds HfO₂ to HfO₂, which should shift nothing, yet its vacuum step lies 0.26 ± 0.05 V from that of the stack with no layer, for an unknown cause. So the zero of these shifts is unsure by about that much, and those from the blank were mostly more negative than the measured ones.", "threshold_shift_of_all_cells_V": {"mean": -0.38, "standard_error": 0.066, "cells": 123, "mean_from_the_stack_with_no_layer": -0.108}, "r2SCAN": {"vacuum_step_hafnia_less_silica_eV": -0.502, "slab_gap_eV": 1.856, "highest_filled_state_shares": {"O": 0.95, "Si": 0.0, "Hf": 0.05, "W": 0.0, "Ce": 0.0}, "lowest_empty_state_shares": {"O": 0.05, "Si": 0.0, "Hf": 0.0, "W": 0.0, "Ce": 0.94}, "threshold_shift_V": -0.998, "largest_force_left_eV_per_angstrom": 0.117, "dopants": {"Ce": {"effective_coordination_number": 4.04, "oxygen_bond_angstrom": 2.075, "share_of_its_oxygens_on_Si": 0.0, "share_of_its_oxygens_on_Hf": 0.67}, "W": {"effective_coordination_number": 4.16, "oxygen_bond_angstrom": 1.815, "share_of_its_oxygens_on_Si": 0.24, "share_of_its_oxygens_on_Hf": 0.28}}, "Si_O_Si_bridges": 45, "oxygens_on_one_Si": 6, "O_O_bonds": 0}, "structure_from_the_learned_potentials": {"cell_angstrom": [10.5, 10.5, 31.0], "elements": "O Si O O O O Si O O O Si O O O Si O O Si O Si O Si O O O Si O Si Si O Si Si O O O O Si O O O O O Si O O O O O Si Si Si Si O O O O O O O O Si O O Si Si Si O O Si O Si O O Hf O Hf Hf Hf Hf O Hf O Hf Hf O O Hf O Hf O Hf O Hf O O Hf O O O Hf O Hf O O O O O O O O O O Hf O O O O O O O O O O O Hf Hf Hf O Hf O O Hf O O O O Hf O Hf O Hf O O O W O O O O W O W O W O O O O W O O W Ce O Ce O O O O O O O O O", "tags": "010100001001101001000101011101000010001111011110110101011011111010010011112211221221121212112222111112212221122121222111122212211112121112222121111111111111111111111111111111", "positions_angstrom": [[2.121, 7.28, 5.436], [6.701, 8.914, 10.069], [10.264, 1.556, 8.171], [8.494, 3.628, 12.374], [2.691, 8.242, 7.925], [8.355, 8.876, 6.99], [4.831, 10.38, 6.319], [0.05, 10.174, 6.21], [4.945, 1.312, 12.023], [6.27, 8.581, 8.558], [0.687, 0.964, 6.947], [3.409, 9.655, 12.353], [1.532, 2.528, 10.037], [10.127, 7.461, 5.807], [2.619, 9.749, 13.739], [0.096, 8.623, 8.222], [5.405, 4.219, 6.585], [4.678, 5.115, 10.188], [1.073, 3.748, 7.775], [0.381, 2.865, 8.93], [3.674, 9.359, 5.741], [8.397, 3.574, 10.728], [3.021, 3.514, 5.912], [9.761, 0.515, 11.614], [0.8, 4.905, 5.452], [7.287, 4.312, 13.238], [7.318, 5.885, 12.835], [4.74, 2.914, 11.978], [0.868, 6.426, 6.019], [5.051, 3.581, 10.532], [1.425, 3.586, 6.2], [3.498, 0.993, 8.542], [4.831, 1.484, 5.845], [4.603, 10.494, 7.912], [7.791, 10.079, 10.229], [6.742, 6.724, 6.828], [9.913, 8.779, 6.76], [4.023, 2.496, 8.144], [3.407, 0.588, 10.096], [0.98, 4.707, 11.291], [7.498, 0.514, 12.828], [5.337, 6.105, 11.276], [6.857, 8.356, 7.072], [3.12, 5.458, 10.188], [4.772, 0.351, 17.871], [9.66, 3.587, 9.725], [7.401, 7.618, 10.754], [1.055, 6.288, 7.638], [1.863, 6.023, 11.005], [6.955, 6.185, 11.289], [1.317, 7.613, 8.528], [0.061, 1.056, 12.907], [0.813, 2.128, 5.797], [10.167, 7.794, 13.385], [2.126, 0.716, 7.689], [3.142, 3.234, 12.115], [5.832, 3.582, 13.017], [6.137, 9.443, 6.076], [7.738, 2.086, 10.586], [1.281, 7.229, 10.105], [4.304, 10.498, 11.31], [0.621, 2.499, 12.51], [6.169, 7.09, 19.881], [5.452, 5.758, 7.199], [8.159, 0.69, 11.326], [3.242, 7.932, 6.407], [4.287, 6.706, 6.592], [5.383, 9.418, 10.841], [4.372, 2.923, 6.601], [5.309, 5.519, 8.805], [1.633, 3.228, 11.512], [7.578, 4.949, 10.391], [4.38, 9.859, 21.818], [7.846, 5.901, 20.325], [2.634, 3.433, 23.543], [4.384, 4.848, 24.029], [4.489, 5.929, 20.243], [9.644, 3.303, 21.379], [4.384, 10.095, 24.043], [6.138, 5.96, 23.749], [6.123, 8.438, 21.454], [9.633, 3.43, 23.547], [0.884, 4.845, 24.029], [2.664, 8.528, 21.365], [9.592, 1.144, 14.205], [2.634, 0.708, 23.747], [9.628, 8.473, 21.421], [4.383, 8.721, 25.514], [0.804, 0.491, 19.927], [7.88, 3.472, 25.502], [4.506, 0.634, 20.112], [1.157, 6.81, 15.87], [9.635, 2.179, 25.131], [2.633, 8.682, 23.559], [4.38, 3.476, 25.5], [0.885, 10.093, 24.043], [8.203, 9.136, 14.79], [7.874, 7.307, 21.785], [7.925, 2.066, 21.777], [9.427, 2.061, 17.612], [0.941, 8.145, 18.24], [7.886, 4.845, 24.033], [0.884, 6.28, 25.56], [7.888, 9.818, 21.944], [4.384, 1.036, 25.559], [6.131, 3.435, 23.545], [6.132, 8.683, 23.559], [0.847, 4.487, 21.896], [0.8, 9.896, 16.099], [0.885, 1.035, 25.561], [0.887, 3.474, 25.5], [0.869, 9.843, 21.825], [2.634, 7.426, 25.138], [4.406, 4.582, 21.891], [7.89, 6.279, 25.563], [9.634, 0.702, 23.752], [6.136, 0.708, 23.749], [0.761, 1.29, 18.004], [2.692, 4.676, 20.082], [2.86, 7.195, 19.798], [0.889, 7.366, 21.476], [9.635, 5.958, 23.745], [9.632, 8.679, 23.558], [4.384, 6.281, 25.558], [6.134, 3.197, 21.441], [7.883, 10.093, 24.045], [6.134, 2.183, 25.13], [9.513, 4.627, 19.871], [2.649, 3.233, 21.47], [6.201, 1.841, 19.88], [2.257, 3.017, 14.577], [2.635, 2.184, 25.129], [4.357, 2.023, 21.65], [2.633, 5.96, 23.744], [1.524, 4.465, 17.836], [2.632, 10.098, 19.902], [7.796, 0.617, 20.394], [7.884, 1.034, 25.564], [9.636, 7.426, 25.138], [0.884, 8.721, 25.514], [6.136, 7.428, 25.14], [6.201, 4.61, 20.042], [7.879, 8.72, 25.516], [7.939, 4.59, 21.916], [4.863, 9.983, 16.346], [8.287, 3.728, 17.298], [10.4, 5.261, 14.335], [0.917, 2.071, 21.133], [2.184, 8.333, 14.366], [3.112, 3.779, 18.232], [9.213, 1.944, 19.591], [9.162, 4.566, 15.931], [1.341, 0.217, 13.457], [7.901, 0.283, 14.71], [3.499, 10.484, 14.925], [9.546, 9.946, 19.946], [5.905, 8.653, 16.508], [9.327, 6.067, 16.716], [1.595, 8.442, 16.649], [8.399, 0.841, 16.464], [7.708, 4.291, 14.793], [0.868, 6.758, 13.968], [1.799, 1.756, 15.759], [3.548, 2.694, 16.887], [0.83, 6.077, 19.709], [3.166, 2.319, 19.484], [4.4, 7.336, 21.749], [2.067, 6.517, 12.548], [9.408, 7.176, 19.807], [10.406, 3.184, 16.14], [4.308, 5.094, 18.188], [6.094, 0.471, 15.233], [3.346, 8.795, 16.892], [6.182, 9.856, 19.994]]}, "structure_after_r2SCAN": {"cell_angstrom": [10.5, 10.5, 31.0], "elements": "O Si O O O O Si O O O Si O O O Si O O Si O Si O Si O O O Si O Si Si O Si Si O O O O Si O O O O O Si O O O O O Si Si Si Si O O O O O O O O Si O O Si Si Si O O Si O Si O O Hf O Hf Hf Hf Hf O Hf O Hf Hf O O Hf O Hf O Hf O Hf O O Hf O O O Hf O Hf O O O O O O O O O O Hf O O O O O O O O O O O Hf Hf Hf O Hf O O Hf O O O O Hf O Hf O Hf O O O W O O O O W O W O W O O O O W O O W Ce O Ce O O O O O O O O O", "tags": "010100001001101001000101011101000010001111011110110101011011111010010011112211221221121212112222111112212221122121222111122212211112121112222121111111111111111111111111111111", "positions_angstrom": [[2.121, 7.28, 5.436], [6.669, 8.941, 10.089], [10.264, 1.556, 8.171], [8.546, 3.702, 12.409], [2.691, 8.242, 7.925], [8.355, 8.876, 6.99], [4.831, 10.38, 6.319], [0.05, 10.174, 6.21], [5.053, 1.34, 11.909], [6.27, 8.581, 8.558], [0.687, 0.964, 6.947], [3.425, 9.813, 12.447], [1.543, 2.568, 10.039], [10.127, 7.461, 5.807], [2.654, 9.959, 13.845], [0.096, 8.623, 8.222], [5.405, 4.219, 6.585], [4.698, 5.195, 10.219], [1.073, 3.748, 7.775], [0.381, 2.865, 8.93], [3.674, 9.359, 5.741], [8.437, 3.617, 10.768], [3.021, 3.514, 5.912], [9.725, 0.563, 11.724], [0.8, 4.905, 5.452], [7.316, 4.358, 13.264], [7.356, 5.934, 12.857], [4.79, 2.934, 11.956], [0.868, 6.426, 6.019], [5.051, 3.653, 10.531], [1.425, 3.586, 6.2], [3.498, 0.993, 8.542], [4.831, 1.484, 5.845], [4.603, 10.494, 7.912], [7.683, 10.159, 10.356], [6.742, 6.724, 6.828], [9.913, 8.779, 6.76], [4.023, 2.496, 8.144], [3.391, 0.586, 10.092], [1.048, 4.758, 11.333], [7.502, 0.661, 12.975], [5.4, 6.17, 11.28], [6.857, 8.356, 7.072], [3.158, 5.591, 10.294], [4.839, 0.66, 17.998], [9.678, 3.602, 9.736], [7.436, 7.666, 10.749], [1.055, 6.288, 7.638], [1.865, 6.119, 11.084], [7.013, 6.234, 11.308], [1.317, 7.613, 8.528], [0.047, 1.164, 12.98], [0.813, 2.128, 5.797], [10.18, 8.091, 13.483], [2.126, 0.716, 7.689], [3.178, 3.175, 12.129], [5.87, 3.613, 12.998], [6.137, 9.443, 6.076], [7.752, 2.145, 10.66], [1.269, 7.264, 10.108], [4.309, 10.523, 11.309], [0.631, 2.571, 12.507], [6.3, 7.425, 20.033], [5.452, 5.758, 7.199], [8.12, 0.757, 11.453], [3.242, 7.932, 6.407], [4.287, 6.706, 6.592], [5.298, 9.354, 10.83], [4.372, 2.923, 6.601], [5.309, 5.519, 8.805], [1.671, 3.264, 11.519], [7.633, 4.998, 10.413], [4.514, 10.188, 21.961], [7.978, 6.248, 20.482], [2.772, 3.767, 23.692], [4.522, 5.181, 24.178], [4.618, 6.255, 20.384], [9.771, 3.636, 21.527], [4.521, 10.428, 24.191], [6.276, 6.293, 23.897], [6.253, 8.77, 21.603], [9.77, 3.763, 23.696], [1.021, 5.178, 24.178], [2.795, 8.866, 21.514], [9.626, 1.371, 14.292], [2.771, 1.041, 23.895], [9.763, 8.821, 21.572], [4.52, 9.054, 25.663], [0.942, 0.837, 20.038], [8.018, 3.806, 25.65], [4.636, 0.96, 20.256], [1.057, 7.114, 15.983], [9.772, 2.512, 25.279], [2.771, 9.015, 23.708], [4.518, 3.809, 25.648], [1.023, 10.427, 24.191], [8.226, 9.417, 15.048], [8.002, 7.641, 21.944], [8.058, 2.397, 21.932], [9.504, 2.416, 17.753], [0.999, 8.465, 18.379], [8.024, 5.179, 24.181], [1.021, 6.613, 25.708], [8.023, 10.151, 22.086], [4.522, 1.37, 25.708], [6.269, 3.769, 23.694], [6.269, 9.016, 23.708], [0.976, 4.831, 22.027], [0.758, 10.169, 16.19], [1.022, 1.369, 25.709], [1.024, 3.807, 25.648], [1.004, 10.194, 21.959], [2.772, 7.76, 25.287], [4.536, 4.914, 22.034], [8.027, 6.613, 25.711], [9.771, 1.036, 23.9], [6.274, 1.041, 23.897], [0.837, 1.638, 18.096], [2.834, 4.989, 20.218], [2.982, 7.527, 19.946], [1.028, 7.716, 21.644], [9.773, 6.291, 23.893], [9.77, 9.012, 23.706], [4.522, 6.614, 25.707], [6.26, 3.532, 21.591], [8.02, 10.426, 24.193], [6.272, 2.517, 25.278], [9.65, 4.956, 20.014], [2.784, 3.561, 21.618], [6.321, 2.177, 20.038], [2.174, 3.466, 14.612], [2.772, 2.517, 25.277], [4.471, 2.352, 21.791], [2.77, 6.293, 23.892], [1.606, 4.816, 18.016], [2.759, 10.434, 20.044], [7.924, 0.958, 20.552], [8.022, 1.368, 25.713], [9.773, 7.759, 25.287], [1.022, 9.054, 25.663], [6.274, 7.762, 25.288], [6.336, 4.945, 20.197], [8.017, 9.053, 25.664], [8.078, 4.924, 22.058], [4.857, 10.28, 16.475], [8.28, 4.053, 17.428], [10.318, 5.55, 14.402], [1.046, 2.415, 21.245], [2.228, 8.539, 14.478], [3.19, 4.078, 18.345], [9.322, 2.302, 19.727], [9.064, 4.846, 15.995], [1.347, 0.367, 13.529], [7.929, 0.558, 14.88], [3.524, 10.768, 14.979], [9.687, 10.301, 20.097], [5.861, 8.929, 16.643], [9.087, 6.428, 16.626], [1.566, 8.74, 16.756], [8.466, 1.213, 16.578], [7.695, 4.306, 14.826], [0.838, 7.015, 14.073], [1.785, 2.134, 15.743], [3.502, 3.024, 16.934], [0.975, 6.381, 19.911], [3.283, 2.64, 19.6], [4.53, 7.66, 21.888], [1.982, 6.69, 12.605], [9.551, 7.512, 19.986], [10.423, 3.567, 16.279], [4.426, 5.352, 18.311], [6.12, 0.753, 15.372], [3.313, 9.158, 16.99], [6.314, 10.192, 20.142]]}, "run_times": ["melt and quench of 2 cells with the learned potential PET-MAD, 64 runs (174 atoms): 2,205 to 5,605 s each on 4 vCPUs (AMD EPYC, Intel Xeon).", "r²SCAN relaxation, 128 runs (174 atoms): 479 to 16,549 s each on 16 vCPUs (AMD EPYC, Intel Xeon).", "HSE06 single point, 4 runs (174 atoms): 662 to 1,140 s each on 16 vCPUs (AMD EPYC, Intel Xeon)."]}